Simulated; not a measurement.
{"formula": "BaCaReN3", "space_group": "P6_3/mmc", "property": "electric field gradients and quadrupole couplings", "method": {"name": "r²SCAN", "program": "dft", "known_error": "In our tests on 74 crystals, 83 quadrupole couplings of various elements lay typically 10% from the measured ones, and within 25% four times in five, though small ones can be far off."}, "notes": ["The gradients are for atoms at rest. Vzz is the tensor's principal value of largest size. A coupling is the size of eQVzz/h, for the isotope's tabulated quadrupole moment Q (Stone, IAEA, INDC(NDS)-0833, 2021). The gradients are calculated with harder PAW data than usual, which can change the gradients at elements other than Re by about a tenth.", "Spin–orbit coupling is left out, which can move the gradients at and beside Re. In our tests it moved some heavy elements' by next to nothing, and Bi's in Bi₂Se₃ by over half.", "The remaining notes are on the crystal's structure and ground state.", "The gap in r²SCAN is typically 20 to 30% too narrow, by our tests."], "structure": {"cell": {"a": 6.24, "c": 6.808}, "sites": [["Ba", "2c", "1/3", "2/3", 0.25], ["Ca", "2a", 0, 0, 0], ["Re", "2d", "1/3", "2/3", 0.75], ["N", "6h", 0.832, 0.664, 0.25]], "relaxed_in": "r²SCAN", "starting_structure": "a calculated one from the Alexandria database"}, "values": {"sites": {"Ba": {"Vzz_1e21_V_per_m2": 3.54, "asymmetry": 0.0, "isotope": "137Ba", "quadrupole_coupling_size_MHz": 20.2, "highest_NQR_line_MHz": 10.1}, "Ca": {"Vzz_1e21_V_per_m2": -3.92, "asymmetry": 0.0, "isotope": "43Ca", "quadrupole_coupling_size_MHz": 3.87, "highest_NQR_line_MHz": 0.83}, "Re": {"Vzz_1e21_V_per_m2": 80.5, "asymmetry": 0.0, "Vzz_axis": "along c", "isotope": "187Re", "quadrupole_coupling_size_MHz": 3775, "highest_NQR_line_MHz": 1133}, "N": {"Vzz_1e21_V_per_m2": 6.89, "asymmetry": 0.42, "isotope": "14N", "quadrupole_coupling_size_MHz": 3.4, "highest_NQR_line_MHz": 2.91}}}, "ground_state": {"method": "r²SCAN", "program": "dft", "energy_above_hull_meV_per_atom": 0, "magnetic_order": "none"}, "notes_on_the_results": {"notes": ["By Löwdin's projections, Re's d orbitals hold 5.23 electrons, and dxy + dx²−y² − (dxz + dyz)/2 − dz² is −0.37, with z along the axis of Vzz. These counts move charge from anions to cations, so they compare only between sites with like neighbours, and to about 0.03 electron. A positive imbalance makes Vzz more positive, but uneven p orbitals, which aren't counted, often outweigh it."]}, "run_times": {"this_property": ["r²SCAN single point with electric field gradients (12 atoms, 6×6×6 k-mesh, 800 eV cutoff): 39 s on 4 vCPUs (Intel Xeon).", "r²SCAN single point (12 atoms, 6×6×6 k-mesh): 37 s on 4 vCPUs (Intel Xeon).", "Together these used 5.1 vCPU-minutes."]}}